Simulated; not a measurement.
{"formula": "FeCl3F4", "space_group": "P-1", "property": "electric field gradients and quadrupole couplings", "method": {"name": "r²SCAN+U+rVV10 (U = 2.5 eV on Fe)", "program": "dft", "known_error": "In our tests on 74 crystals, none a known magnet or with a U, 83 quadrupole couplings lay typically 10% from the measured ones, but small ones can be far off, and in four salts with nearly degenerate d orbitals Fe's Mössbauer splittings were mostly 1.6 to 3 times too large."}, "notes": ["The gradients are for atoms at rest. Vzz is the tensor's principal value of largest size. A coupling is the size of eQVzz/h, for the isotope's tabulated quadrupole moment Q (Stone, IAEA, INDC(NDS)-0833, 2021). A site's number counts its element's sites in the structure's order.", "The gradients are those of the magnetic state, whose order, uneven filling of the orbitals or slight distortion can give a site a gradient or an asymmetry that the structure's symmetry forbids. Where it makes a site's atoms differ, the largest is given. An NQR line leaves out the hyperfine field of that order, which would split it.", "The remaining notes are on the crystal's structure and ground state.", "r²SCAN+U+rVV10 can choose the wrong magnetic order, or give one to a crystal that really has none."], "caution": "Some of these results are doubtful; see the notes after them.", "structure": {"cell": {"a": 3.893, "b": 8.891, "c": 9.558, "alpha": 63.16, "beta": 93.31, "gamma": 89.16}, "sites": [["Fe", "2i", -0.0325, 0.013, 0.3275], ["Cl", "2i", 0.3313, 0.41, 0.0376], ["Cl", "2i", 0.3081, 0.6222, 0.3058], ["Cl", "2i", 0.4139, 0.5911, 0.6277], ["F", "2i", 0.0703, 0.796, 0.8684], ["F", "2i", 0.0161, 0.8459, 0.5564], ["F", "2i", -0.0412, 0.8439, 0.2634], ["F", "2i", 0.5307, 0.9863, 0.6638]], "relaxed_in": "r²SCAN+U+rVV10 (U = 2.5 eV on Fe)", "starting_structure": "a calculated one from the Alexandria database"}, "values": {"sites": {"Fe": {"Vzz_1e21_V_per_m2": 2.07, "asymmetry": 0.71}, "Cl1": {"Vzz_1e21_V_per_m2": 42.9, "asymmetry": 0.68, "Vzz_axis": "towards a neighbouring Cl", "isotope": "35Cl", "quadrupole_coupling_size_MHz": 84.7, "highest_NQR_line_MHz": 45.4}, "Cl2": {"Vzz_1e21_V_per_m2": 48.6, "asymmetry": 0.4, "Vzz_axis": "towards a neighbouring Cl", "isotope": "35Cl", "quadrupole_coupling_size_MHz": 96.1, "highest_NQR_line_MHz": 49.3}, "Cl3": {"Vzz_1e21_V_per_m2": 41.5, "asymmetry": 0.47, "Vzz_axis": "towards a neighbouring Cl", "isotope": "35Cl", "quadrupole_coupling_size_MHz": 82.0, "highest_NQR_line_MHz": 42.5}, "F1": {"Vzz_1e21_V_per_m2": 7.29, "asymmetry": 0.58}, "F2": {"Vzz_1e21_V_per_m2": -6.59, "asymmetry": 0.7}, "F3": {"Vzz_1e21_V_per_m2": 9.24, "asymmetry": 0.35}, "F4": {"Vzz_1e21_V_per_m2": 12.3, "asymmetry": 0.05}}}, "ground_state": {"method": "r²SCAN+U+rVV10", "program": "dft", "energy_above_hull_meV_per_atom": 74, "magnetic_order": "antiferromagnetic"}, "notes_on_the_results": {"notes": ["By Löwdin's projections, Cl1's p orbital along the axis of Vzz holds 1.11 electrons, and the two across it 1.82 each on average; Cl2's p orbital along the axis of Vzz holds 1.05 electrons, and the two across it 1.84 each on average; Cl3's p orbital along the axis of Vzz holds 1.15 electrons, and the two across it 1.85 each on average. These counts move charge from anions to cations, so they compare only between sites with like neighbours, and to about 0.03 electron. In our tests such counts followed large changes of a gradient, but not always those of about 10%.", "At Fe, F1, F2, F3 and F4, a coarser mesh of k-points may change the gradient by up to a quarter, or by 0.04 × 10²¹ V/m² where it is small.", "The remaining notes are on the crystal's structure and ground state.", "The crystal's relaxation moved far from the starting structure.", "The electrons with a U may settle in several states, and this is the lowest that a search found in this cell.", "The crystal comes out as a metal with its U, which suits insulators: a U favours moments, and an order of charges or orbitals that would open a gap can be missed."]}, "run_times": {"this_property": ["r²SCAN+U+rVV10 single point with electric field gradients, 2 runs (32 atoms, spin-polarised): 90 s (96 k-points) and 3.0 min (180 k-points) on 16 vCPUs (Intel Xeon).", "r²SCAN+U+rVV10 single point (32 atoms, 180 k-points, spin-polarised): 3.6 min on 16 vCPUs (Intel Xeon).", "Together these used 2.2 vCPU-hours."]}}